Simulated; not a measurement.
{"material": "amorphous Zr₀.₇Si₀.₃O₁.₄₅N₀.₃₆ on GaN", "family": "amorphous insulators on GaN and silicon carbide", "design": {"channel": "GaN", "host": "Zr", "guest": "Si", "share": 0.3, "nitrogen": 0.2}, "what": "one cell of amorphous Zr₀.₇Si₀.₃O₁.₄₅N₀.₃₆", "formula": "Zr26N14O53Si11", "method": "Quenched from the melt with the learned potential PET-MAD, which also gave the vibrations, and relaxed with its cell in r²SCAN (our DFT code). The gap with vibrations is from one snapshot, so its difference from the gap at rest is noisy. A gap is at Γ. It passes over one filled level for every 20 anions, and up to as many empty ones that are spread over fewer than ten atoms. The optical permittivity is from r²SCAN in VASP.", "check_against_measurements": {"summary": "Barriers for holes were compared with 18 photoemission values from three groups, mostly of simple oxides on GaN. A change of insulator within one group's values was 0.63 eV off, against 1.03 eV for predicting no change, but among the metal oxides alone it was hardly better than predicting no change. Barriers for electrons failed the same check (1.6 eV off, no better than no change), and oxynitrides, the interface's own dipole and the other properties are unchecked.", "properties": {"barrier for holes": {"bar": "missed, with an error in a change of 0.63 eV, where 0.5 was allowed and predicting no change gives 1.03", "least_change_taken_as_resolved": "0.65 eV"}}, "failed": {"barrier for electrons": "an error in a change of 1.63 eV, against a bar of 0.50 and 1.60 for predicting no change"}}, "known_limit": "Against 12 measured cases on GaN and SiC, ten of this method's conduction edges were within about 0.8 eV, as often high as low. MgO's was about 3 eV too low, and that of an oxide of Al and Ti 1.5 eV too high. So a change in the barrier for electrons between insulators was no better than predicting none.", "caveats": ["By our own rule, a cell is partly crystallised if its cations' strongest Bragg peak is over half a perfect crystal's. Glassy ones have 0.15 to 0.4 of it, and some lie between.", "The hybrid's gaps of these glasses can miss those of real films by about 2 eV either way. Silica's is 9.9 eV against a measured 8.9 (Afanas'ev and Stesmans, 2000), and MgO's barriers on GaN are 2.3 eV for holes and 0.1 for electrons, against a measured 1.2 and 2.8 (Supardan and colleagues, 2019)."], "quench_ps": 13.8, "partly_crystallised": false, "density_g_cm3": 4.215, "optical_permittivity_zz": 4.08, "gap_ev": {"r2scan": 3.456, "hse06": 4.325, "dielectric_dependent_pbe0": 5.041, "dielectric_dependent_pbe0_with_vibrations": 5.024}, "cations": {"Si": {"anions_around": 4.0, "median_bond_angstrom": 1.653}, "Zr": {"anions_around": 6.115, "median_bond_angstrom": 2.165}}, "largest_force_left_ev_angstrom": 0.036, "structure_from_learned_potential": {"lattice_angstrom": [[11.398, 0.0, 0.0], [0.0, 11.398, 0.0], [0.0, 0.0, 11.398]], "sites_fractional": [["N", 0.4298, 0.9169, 0.3634], ["O", 0.6332, 0.8304, 0.8057], ["Zr", 0.7813, 0.9263, 0.8162], ["O", 0.1718, 0.9077, 0.7054], ["Si", 0.3181, 0.2512, 0.2582], ["Zr", 0.0457, 0.2482, 0.6649], ["O", 0.8294, 0.3405, 0.0394], ["O", 0.6043, 0.6294, 0.6914], ["Zr", 0.1602, 0.0303, 0.5714], ["O", 0.4225, 0.4981, 0.1216], ["O", 0.042, 0.7063, 0.3084], ["O", 0.5402, 0.3476, 0.9889], ["Zr", 0.9662, 0.6252, 0.1519], ["O", 0.321, 0.9777, 0.1358], ["O", 0.9669, 0.9763, 0.2436], ["Zr", 0.094, 0.0346, 0.8315], ["Si", 0.4236, 0.785, 0.4424], ["N", 0.2758, 0.3919, 0.2877], ["Zr", 0.3834, 0.2079, 0.628], ["O", 0.3896, 0.5461, 0.6177], ["Zr", 0.8213, 0.4932, 0.9432], ["O", 0.8226, 0.5434, 0.5528], ["Si", 0.2284, 0.0209, 0.0397], ["Si", 0.1792, 0.7725, 0.0069], ["O", 0.0727, 0.1868, 0.4886], ["Zr", 0.8137, 0.3744, 0.2318], ["O", 0.9836, 0.9717, 0.4696], ["O", 0.3925, 0.6993, 0.3261], ["Zr", 0.2298, 0.4784, 0.5816], ["O", 0.0222, 0.4389, 0.5645], ["O", 0.1842, 0.5587, 0.4296], ["Zr", 0.2576, 0.7532, 0.7069], ["O", 0.5618, 0.7756, 0.4842], ["Si", 0.8936, 0.0136, 0.5786], ["O", 0.0856, 0.0479, 0.0566], ["O", 0.7407, 0.3243, 0.3762], ["Zr", 0.0064, 0.5738, 0.4316], ["Si", 0.3498, 0.0392, 0.3971], ["O", 0.77, 0.8305, 0.4134], ["O", 0.2057, 0.0141, 0.3855], ["O", 0.3262, 0.7796, 0.5444], ["Si", 0.4834, 0.3645, 0.118], ["Si", 0.4674, 0.5939, 0.7254], ["N", 0.9767, 0.5616, 0.9822], ["Zr", 0.6912, 0.7222, 0.0791], ["O", 0.8504, 0.0763, 0.0399], ["N", 0.3987, 0.7001, 0.8019], ["Zr", 0.2889, 0.5627, 0.2478], ["N", 0.9497, 0.4834, 0.287], ["O", 0.2601, 0.119, 0.9422], ["N", 0.4018, 0.1694, 0.3472], ["N", 0.6877, 0.6153, 0.9242], ["Zr", 0.0969, 0.5408, 0.8465], ["Zr", 0.9242, 0.9214, 0.0677], ["O", 0.4095, 0.2794, 0.7997], ["O", 0.2987, 0.3262, 0.5437], ["N", 0.9552, 0.2459, 0.2272], ["O", 0.1372, 0.5421, 0.1671], ["O", 0.9392, 0.7254, 0.5052], ["Zr", 0.9343, 0.8367, 0.348], ["O", 0.2125, 0.9039, 0.9521], ["O", 0.8057, 0.7124, 0.7407], ["O", 0.7854, 0.5591, 0.1287], ["Zr", 0.0465, 0.1169, 0.3254], ["Zr", 0.6213, 0.9155, 0.3636], ["N", 0.2064, 0.1521, 0.6997], ["O", 0.0553, 0.7837, 0.0744], ["O", 0.38, 0.2651, 0.1272], ["O", 0.116, 0.3151, 0.047], ["O", 0.8567, 0.3158, 0.6457], ["Zr", 0.4024, 0.6244, 0.9752], ["N", 0.9918, 0.0652, 0.6765], ["Si", 0.5228, 0.356, 0.8481], ["Si", 0.8937, 0.4529, 0.6359], ["O", 0.9178, 0.4913, 0.7714], ["Zr", 0.2137, 0.289, 0.8898], ["N", 0.287, 0.7144, 0.0924], ["Zr", 0.5886, 0.2318, 0.3808], ["O", 0.6461, 0.3333, 0.7855], ["O", 0.5789, 0.344, 0.2207], ["O", 0.4791, 0.4932, 0.8302], ["Zr", 0.9559, 0.211, 0.03], ["O", 0.3488, 0.0477, 0.5443], ["O", 0.7967, 0.1065, 0.5385], ["Zr", 0.4181, 0.8259, 0.1744], ["O", 0.8565, 0.7778, 0.1858], ["O", 0.1534, 0.3866, 0.7375], ["O", 0.8221, 0.8994, 0.6322], ["N", 0.5124, 0.7366, 0.0491], ["O", 0.1858, 0.1938, 0.241], ["O", 0.6495, 0.0811, 0.332], ["N", 0.0386, 0.2137, 0.8587], ["Si", 0.6762, 0.6952, 0.8027], ["O", 0.6088, 0.8387, 0.214], ["O", 0.9565, 0.9298, 0.8815], ["Zr", 0.1021, 0.3692, 0.2122], ["O", 0.2398, 0.4708, 0.9225], ["O", 0.7727, 0.8519, 0.9897], ["N", 0.5567, 0.2194, 0.563], ["Zr", 0.7738, 0.7249, 0.5675], ["O", 0.151, 0.6153, 0.6797], ["O", 0.7175, 0.0806, 0.7796], ["Zr", 0.7055, 0.2082, 0.6612], ["O", 0.1667, 0.7043, 0.8818]]}, "structure_after_r2scan": {"lattice_angstrom": [[11.082, 0.116, -0.029], [0.116, 11.618, 0.07], [-0.029, 0.07, 11.399]], "sites_fractional": [["N", 0.4303, 0.9123, 0.3676], ["O", 0.6243, 0.832, 0.7983], ["Zr", 0.7755, 0.9262, 0.8101], ["O", 0.1711, 0.9072, 0.7045], ["Si", 0.3199, 0.2473, 0.2603], ["Zr", 0.0511, 0.2485, 0.6628], ["O", 0.8255, 0.3456, 0.0403], ["O", 0.6076, 0.6294, 0.6894], ["Zr", 0.1589, 0.0275, 0.5708], ["O", 0.4223, 0.4913, 0.1246], ["O", 0.0466, 0.7013, 0.3056], ["O", 0.5446, 0.3444, 0.9908], ["Zr", 0.9656, 0.627, 0.1515], ["O", 0.32, 0.9719, 0.1369], ["O", 0.9679, 0.9778, 0.2424], ["Zr", 0.0922, 0.0365, 0.8309], ["Si", 0.4305, 0.7808, 0.4435], ["N", 0.2773, 0.3857, 0.292], ["Zr", 0.3819, 0.2033, 0.6333], ["O", 0.3976, 0.5351, 0.6195], ["Zr", 0.8203, 0.4967, 0.9433], ["O", 0.8248, 0.5495, 0.5511], ["Si", 0.2282, 0.0188, 0.0384], ["Si", 0.1733, 0.7758, 0.0036], ["O", 0.0714, 0.1848, 0.4886], ["Zr", 0.8066, 0.3769, 0.2341], ["O", 0.9845, 0.9726, 0.4698], ["O", 0.3964, 0.6972, 0.3288], ["Zr", 0.2322, 0.4756, 0.5846], ["O", 0.0264, 0.4404, 0.5658], ["O", 0.1884, 0.555, 0.4306], ["Zr", 0.255, 0.7519, 0.7079], ["O", 0.5747, 0.7698, 0.4792], ["Si", 0.8901, 0.0176, 0.5753], ["O", 0.0822, 0.049, 0.0531], ["O", 0.7434, 0.327, 0.3846], ["Zr", 0.0034, 0.5736, 0.4315], ["Si", 0.3518, 0.0368, 0.3992], ["O", 0.7737, 0.8412, 0.4084], ["O", 0.2048, 0.0132, 0.386], ["O", 0.3343, 0.7726, 0.5483], ["Si", 0.4867, 0.3614, 0.1192], ["Si", 0.4713, 0.588, 0.7274], ["N", 0.9797, 0.5613, 0.9841], ["Zr", 0.6911, 0.7248, 0.0769], ["O", 0.842, 0.0835, 0.0433], ["N", 0.3979, 0.6907, 0.8041], ["Zr", 0.2904, 0.5552, 0.2561], ["N", 0.9474, 0.4849, 0.2867], ["O", 0.2635, 0.1171, 0.9437], ["N", 0.4061, 0.1626, 0.3473], ["N", 0.6931, 0.6256, 0.9204], ["Zr", 0.0996, 0.5417, 0.8479], ["Zr", 0.915, 0.9285, 0.0667], ["O", 0.4099, 0.2795, 0.8036], ["O", 0.2897, 0.3199, 0.5492], ["N", 0.9501, 0.2493, 0.2276], ["O", 0.1404, 0.5374, 0.1698], ["O", 0.9395, 0.7271, 0.4994], ["Zr", 0.9418, 0.8374, 0.3448], ["O", 0.2107, 0.9047, 0.9504], ["O", 0.808, 0.7235, 0.7344], ["O", 0.7833, 0.564, 0.1271], ["Zr", 0.0417, 0.1183, 0.3262], ["Zr", 0.6231, 0.9218, 0.351], ["N", 0.2077, 0.1468, 0.7017], ["O", 0.0458, 0.7868, 0.0689], ["O", 0.3843, 0.2626, 0.1298], ["O", 0.1147, 0.3162, 0.0463], ["O", 0.8586, 0.3213, 0.6446], ["Zr", 0.3929, 0.6167, 0.978], ["N", 0.9883, 0.0685, 0.675], ["Si", 0.5254, 0.3538, 0.8505], ["Si", 0.8937, 0.4562, 0.6362], ["O", 0.9155, 0.4939, 0.772], ["Zr", 0.214, 0.287, 0.8956], ["N", 0.2804, 0.7148, 0.0917], ["Zr", 0.5965, 0.2283, 0.3844], ["O", 0.6517, 0.3313, 0.7876], ["O", 0.5889, 0.3422, 0.22], ["O", 0.4864, 0.4902, 0.8333], ["Zr", 0.9504, 0.2129, 0.0294], ["O", 0.3518, 0.0468, 0.5458], ["O", 0.7954, 0.1148, 0.5321], ["Zr", 0.4137, 0.8179, 0.1766], ["O", 0.8533, 0.7803, 0.1877], ["O", 0.1541, 0.385, 0.745], ["O", 0.8152, 0.9064, 0.625], ["N", 0.5093, 0.7143, 0.0647], ["O", 0.1839, 0.1942, 0.2415], ["O", 0.6596, 0.0823, 0.3279], ["N", 0.0361, 0.2135, 0.8592], ["Si", 0.6765, 0.7008, 0.797], ["O", 0.6052, 0.8544, 0.1988], ["O", 0.9512, 0.936, 0.8812], ["Zr", 0.1004, 0.3684, 0.2126], ["O", 0.2454, 0.472, 0.9269], ["O", 0.7645, 0.8602, 0.987], ["N", 0.5566, 0.2211, 0.5639], ["Zr", 0.7679, 0.7336, 0.5611], ["O", 0.153, 0.6131, 0.6798], ["O", 0.7119, 0.0802, 0.7759], ["Zr", 0.7095, 0.2109, 0.6627], ["O", 0.1629, 0.7067, 0.8801]]}, "run_times": ["r²SCAN and HSE06 on the channel's crystal in our DFT code (4 atoms): 11 s on 16 vCPUs (Intel Xeon).", "melt, quench and vibrations of the glass with PET-MAD, 6 runs (104 atoms): 2,156 to 2,627 s each on 4 vCPUs (AMD EPYC).", "r²SCAN relaxation of the glass in our DFT code, 6 runs (104 atoms): 199 to 451 s each on 16 vCPUs (AMD EPYC, Intel Xeon).", "levels of the glass in our DFT code, once with HSE06 and twice with dielectric-dependent PBE0, 6 runs (104 atoms): 193 to 361 s each on 16 vCPUs (AMD EPYC, Intel Xeon).", "melt and quench of the insulator on the channel with PET-MAD, 10 runs (289 atoms): 654 to 1,839 s each on 16 vCPUs (AMD EPYC, Intel Xeon).", "r²SCAN relaxation of the stack in our DFT code, 10 runs (379 atoms): 376 to 595 s each on 16 vCPUs (AMD EPYC, Intel Xeon)."]}